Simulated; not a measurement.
{"formula": "Ba12Ga3O4", "space_group": "Im-3", "property": "surface energy and work function", "of": {"face": "(2 1 1)", "terminations": ["Ba, with Ba at 0.52 Å and GaO2 at 0.76 Å beneath it as cut", "Ba, with Ba at 0.24 Å and Ba at 0.56 Å beneath it as cut"]}, "method": {"name": "r²SCAN+rVV10 on a slab", "program": "dft"}, "notes": ["The cut parts a slightly buckled plane of atoms, and a face that ends in the whole plane can have very different values.", "The cut breaks 7.0 Ba–Ga (3.41 to 3.78 Å) and 5.6 Ba–O (2.74 Å) bonds per nm², besides 4.2 Ba–Ga (4.25 Å) contacts, for the two new faces together.", "The slab's two sides differ, so its energy and stress are their means, and any pair of numbers is in the order of the terminations.", "The slab is bare and stoichiometric. A learned potential (PET-OMat) chose its cut and starting positions, from which r²SCAN+rVV10 relaxed it, with its middle held."], "caution": "Some of these results are doubtful; see the notes after them.", "values": {"mean_surface_energy_J_per_m2": null, "work_function_eV": null}, "structure": {"cell": {"a": 10.826}, "sites": [["Ba", "24g", 0, 0.2271, 0.2819], ["Ga", "6b", 0, 0.5, 0.5], ["O", "8c", 0.25, 0.25, 0.25]], "relaxed_in": "r²SCAN+rVV10", "starting_structure": "a calculated one from the Alexandria database", "slab": {"atoms": 57, "thickness_A": 13.3, "surface_cell": {"a": 9.38, "b": 15.31, "gamma": 90.0}}}, "ground_state": {"method": "r²SCAN+rVV10", "program": "dft", "energy_above_hull_meV_per_atom": 23, "magnetic_order": "none"}, "notes_on_the_results": {"notes": ["More than 3.5 Å below the face, neighbouring atoms move 0.7 Å against each other as the slab relaxes, so it may no longer be a piece of this crystal. So its figures are unreliable, and none is given as a value."], "on_the_method": {"known_error": "None applies, since it gives no value."}}, "run_times": {"this_property": ["The learned potential PET-OMat, first guess at the structure, which DFT may not use (19 atoms): 9 s on 4 vCPUs (Intel Xeon).", "The learned potential PET-OMat, screening and relaxations of candidate slabs, 4 runs: from 85 s to 4.7 min (both of those: at most 112 atoms, 1 face) on 16 vCPUs, summing to 14 min.", "r²SCAN+rVV10 relaxation in a fixed cell, 6 runs (cell with vacuum): from 46 s (38 atoms, 16 k-points, 4 steps) to 5.7 min (76 atoms, 12 k-points, 7 steps) on 16 vCPUs, summing to 16 min.", "r²SCAN+rVV10 relaxation in a fixed cell (57 atoms, 12 k-points, cell with vacuum, 11 steps): 15 s on one H100 GPU.", "r²SCAN+rVV10 single point, 3 runs: from 5 s (38 atoms, 36 k-points, cell with vacuum) to 10 s (76 atoms, 24 k-points, cell with vacuum) on one H100 GPU, summing to 22 s.", "r²SCAN+rVV10 single point, 4 runs: from 3.2 min (19 atoms, 324 k-points) to 7.4 min (19 atoms, 360 k-points) on 4 vCPUs (Intel Xeon), summing to 20 min.", "r²SCAN+rVV10 single point, 4 runs (cell with vacuum): from 1.7 min (57 atoms, 24 k-points) to 2.9 min (38 atoms, 25 k-points) on 16 vCPUs, summing to 8.5 min.", "Together these used 11 vCPU-hours and 37 s of an H100.", "These runs were for 7 cuts of its faces together."]}}